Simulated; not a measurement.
{"formula": "ErCd", "space_group": "Pm-3m", "property": "relaxed structure and formation energy", "method": {"name": "r²SCAN", "program": "our DFT code", "known_error": "On compounds of trivalent lanthanides with 4f in the core in our tests, it missed measured volumes by 1.5% and five formation enthalpies by 0.1 eV per atom on average. Its competing phases and elements may have used one too. Put on one zero, their energies agreed within 0.13 meV per atom in nine of ten, but about one magnetic run in fifty ended in another state."}, "notes": ["A learned potential took the relaxation's first steps, and DFT finished it. No distortion of lower symmetry was looked for, except any that an order of spins or orbitals brings, so the crystal may be unstable against one.", "The hull is built from a list of measured and predicted phases of these elements, in the same method. Most of those were relaxed by a learned potential and then loosely by DFT, which in a few left the potential's cell as it was.", "The states at the Fermi level are averaged over about 0.1 eV.", "Our list of phases has no other structure of this formula, so none was compared.", "Er is calculated as trivalent, with its 4f electrons held in the core, so their moment and levels are left out. Its PAW file is pslibrary's, regenerated with an added f projector that was set by agreement with VASP."], "values": {"formation_energy_eV_per_atom": -0.37, "energy_above_hull_meV_per_atom": 0, "band_gap_eV": 0.0, "states_at_fermi_level_per_eV_per_atom": 0.74, "unenhanced_sommerfeld_coefficient_mJ_per_K2_per_mol_of_atoms": 1.74, "density_g_per_cm3": 9.28, "volume_Å3_per_atom": 25.01, "magnetic_order_without_4f_moments": "none", "dimensions_of_bonding": 3, "is_polar": false, "nearest_neighbours_Å": {"Er–Cd": 3.19}, "neighbours": {"Er": "8 Cd at 3.19 Å and 6 Er at 3.68 Å", "Cd": "8 Er at 3.19 Å and 6 Cd at 3.68 Å"}, "lowest_mixture_of_other_formulas": [{"formula": "Er3Cd2", "space_group": "P4/mmm", "share_of_atoms": 0.625, "formation_energy_eV_per_atom": -0.276, "structure_is_from": "Alexandria"}, {"formula": "ErCd2", "space_group": "P6/mmm", "share_of_atoms": 0.375, "formation_energy_eV_per_atom": -0.347, "structure_is_from": "the Materials Project"}], "energy_above_that_mixture_meV_per_atom": -67}, "structure": {"cell": {"a": 3.685}, "sites": [["Er", "1a", 0, 0, 0], ["Cd", "1b", 0.5, 0.5, 0.5]], "relaxed_in": "r²SCAN", "before_relaxation": {"source": "a calculated one from the Materials Project", "space_group": "Pm-3m", "cell": {"a": 3.686}, "sites": [["Er", "1a", 0, 0, 0], ["Cd", "1b", 0.5, 0.5, 0.5]]}}, "notes_on_the_results": {"notes": ["The formation energy is relative to hcp Er (with weak ferromagnetic 5d moments in r²SCAN; another order or stacking of that metal may lie slightly lower) and hcp Cd.", "The relaxed crystal is itself among the listed phases, one from the Materials Project, and the Materials Project or the COD lists a sample in its space group.", "Formation energies here have false steps from one lanthanide to the next. The energy above the hull mostly cancels these steps. These calculations overstate the lanthanides' contraction. In our r²SCAN tests against measured cells, insulators' volumes were typically 2% too large with Pr or Nd and 1 to 2% too small with Dy to Tm, against 0.5% too large with Y, La or Lu.", "No lower state came from starting with parallel or opposed spins.", "In r²SCAN the crystal came out without moments, but a metal with much Er can have a lower state with weak 5d moments, as the element has. Its formation energy, and any height above the hull, would then be slightly too high."]}, "run_times": {"relaxation_and_ground_state": ["The learned potential PET-OMat, first guess at the structure, which DFT may not use (2 atoms): 10 s on 4 vCPUs (AMD EPYC).", "Our DFT code, r²SCAN single point, 8 runs: from 3 s (2 atoms, 1,024 k-points, light settings) to 9 s (2 atoms, 256 k-points, spin-polarised) on 4 vCPUs, summing to 43 s.", "Our DFT code, r²SCAN relaxation, 2 runs (2 atoms): 8 s (2,048 k-points, 5 steps) and 8 s (4,394 k-points, 6 steps) on 4 vCPUs (AMD EPYC).", "Our DFT code, r²SCAN single point with band energies (2 atoms, 864 k-points, bands at 176 k-points): 6 s on 4 vCPUs (AMD EPYC).", "Together these used 5.0 vCPU-minutes."]}}